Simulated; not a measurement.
{"formula": "Ba2RuIrGa6", "space_group": "Fm-3m", "property": "electric field gradients and quadrupole couplings", "method": {"name": "r²SCAN", "program": "dft", "known_error": "In our tests on 74 crystals, 83 quadrupole couplings of various elements lay typically 10% from the measured ones, and within 25% four times in five, though small ones can be far off."}, "notes": ["The gradients are for atoms at rest. Vzz is the tensor's principal value of largest size. A coupling is the size of eQVzz/h, for the isotope's tabulated quadrupole moment Q (Stone, IAEA, INDC(NDS)-0833, 2021).", "Spin–orbit coupling is left out, which can move the gradients at and beside Ir. In our tests it moved some heavy elements' by next to nothing, and Bi's in Bi₂Se₃ by over half."], "values": {"sites": {"Ba": {"Vzz_1e21_V_per_m2": 0.0}, "Ru": {"Vzz_1e21_V_per_m2": 0.0}, "Ir": {"Vzz_1e21_V_per_m2": 0.0}, "Ga": {"Vzz_1e21_V_per_m2": -20.6, "asymmetry": 0.0, "Vzz_axis": "along ⟨100⟩ (along its bonds to Ir and Ru)", "isotope": "69Ga", "quadrupole_coupling_size_MHz": 85.3, "highest_NQR_line_MHz": 42.6}}}, "structure": {"cell": {"a": 9.675}, "sites": [["Ba", "8c", 0.25, 0.25, 0.25], ["Ru", "4a", 0, 0, 0], ["Ir", "4b", 0.5, 0.5, 0.5], ["Ga", "24e", 0.2486, 0, 0]], "relaxed_in": "r²SCAN", "starting_structure": "a calculated one from the Alexandria database"}, "ground_state": {"method": "r²SCAN", "program": "dft", "energy_above_hull_meV_per_atom": 16, "magnetic_order": "none"}, "notes_on_the_results": {"notes": ["Among the atoms of Ga, Vzz lies along 3 different directions.", "By Löwdin's projections, Ga's p orbital along the axis of Vzz holds 0.85 electrons, and the two across it 0.52 each on average. These counts move charge from anions to cations, so they compare only between sites with like neighbours, and to about 0.03 electron. In our tests such counts followed large changes of a gradient, but not always those of about 10%."]}, "run_times": {"this_property": ["r²SCAN single point with electric field gradients (10 atoms, 12×12×12 k-mesh): 10 s on 16 vCPUs (AMD EPYC).", "r²SCAN single point with electric field gradients (10 atoms, 1,024 k-points): 18 s on 4 vCPUs (AMD EPYC).", "r²SCAN single point (10 atoms, 432 k-points): 13 s on 4 vCPUs (AMD EPYC).", "Together these used 4.7 vCPU-minutes."]}}